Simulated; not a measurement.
{"formula": "CoSi3P3", "space_group": "P2_1", "property": "electronic permittivity and Born charges", "method": {"name": "HSE06 perturbation theory, with the ions held, on the structure from r²SCAN", "program": "dft", "known_error": "In our tests of HSE06 on 19 crystals without moments, the electronic permittivity was typically 2% from the measured one, and at worst 35% too low."}, "notes": ["Those differ slightly, which adds to the error of any difference between the runs, and can by itself fail a check.", "The indices and the reflectance, at normal incidence, hold well below the gap and above the vibrations, and the polarisability is by Clausius and Mossotti's relation. A single permittivity is a mean over directions, and the single index and the reflectance follow from the mean electronic permittivity. The principal indices are listed lowest first, and the birefringence is their spread.", "Tensors have x along a and y in the plane of a and b, and a Born tensor is that of the atom at its site's listed position, with a row for each direction of the field. An element's sites are numbered in the structure's order.", "The structure's stability wasn't tested in HSE06.", "The remaining notes are on the crystal's structure and ground state.", "The gap in r²SCAN is typically 20 to 30% too narrow, by our tests."], "caution": "Some of these results are doubtful; see the notes after them.", "structure": {"cell": {"a": 5.903, "b": 5.712, "c": 12.747, "beta": 90.1}, "sites": [["Co", "2a", 0.0078, 0, 0.3784], ["Co", "2a", 0.4811, 0.0689, 0.8852], ["Si", "2a", 0.0634, 0.5364, 0.9276], ["Si", "2a", 0.0792, 0.369, 0.4542], ["Si", "2a", 0.1734, 0.5051, 0.1805], ["Si", "2a", 0.3613, 0.9503, 0.4272], ["Si", "2a", 0.3723, 0.9707, 0.7227], ["Si", "2a", 0.473, 0.9375, 0.1717], ["P", "2a", 0.0252, 0.1264, 0.6739], ["P", "2a", 0.124, 0.1423, 0.9264], ["P", "2a", 0.1315, 0.1107, 0.2196], ["P", "2a", 0.3463, 0.5778, 0.6797], ["P", "2a", 0.4134, 0.6973, 0.9506], ["P", "2a", 0.4391, 0.5527, 0.4277]], "relaxed_in": "r²SCAN", "starting_structure": "a calculated one from the Materials Project"}, "values": {"electronic_permittivity": 14.8, "refractive_index": 3.84, "principal_refractive_indices": [3.8, 3.845, 3.882], "birefringence": 0.081, "reflectance_below_the_gap": 0.345, "electronic_polarisability_Å3_per_formula_unit": 21.1, "electronic_permittivity_tensor": [[14.8, 0, -0.1], [0, 14.4, 0], [-0.1, 0, 15.0]], "born_charges_e": [{"site": "Co1", "mean": -4.02, "tensor": [[-4.11, 0.14, 0.61], [0.46, -4.44, -0.01], [0.58, 0.22, -3.52]]}, {"site": "Co2", "mean": -4.1, "tensor": [[-4.2, 0.4, -0.63], [0.38, -4.43, -0.09], [-0.53, -0.22, -3.66]]}, {"site": "Si1", "mean": 1.57, "tensor": [[1.52, -0.01, 0.4], [-0.22, 1.46, 0.01], [0.16, 0.05, 1.74]]}, {"site": "Si2", "mean": 2.28, "tensor": [[2.32, 0.26, -0.49], [0.57, 2.38, -0.3], [-0.19, -0.59, 2.14]]}, {"site": "Si3", "mean": 2.08, "tensor": [[2.18, -0.38, -0.04], [0.01, 2.18, -0.44], [0.2, -0.12, 1.89]]}, {"site": "Si4", "mean": 2.27, "tensor": [[2.22, 0.02, 0.35], [-0.04, 2.68, -0.07], [-0.03, -0.02, 1.9]]}, {"site": "Si5", "mean": 2.1, "tensor": [[1.86, -0.29, -0.09], [-0.01, 2.11, 0.17], [-0.01, 0.11, 2.32]]}, {"site": "Si6", "mean": 1.87, "tensor": [[1.82, 0.22, -0.16], [-0.07, 1.94, 0.36], [-0.04, 0.01, 1.86]]}, {"site": "P1", "mean": -0.75, "tensor": [[-0.81, 0.26, 0.11], [0.11, -0.4, -0.13], [-0.02, -0.18, -1.04]]}, {"site": "P2", "mean": -0.46, "tensor": [[-0.17, -0.61, 0.03], [-0.4, -0.42, 0.11], [0.07, 0.02, -0.8]]}, {"site": "P3", "mean": -0.65, "tensor": [[-0.86, 0.1, -0.25], [0.15, -0.78, -0.18], [-0.34, -0.25, -0.3]]}, {"site": "P4", "mean": -0.64, "tensor": [[-0.19, 0.32, -0.15], [0.44, -0.81, 0.06], [-0.28, 0.02, -0.92]]}, {"site": "P5", "mean": 0.13, "tensor": [[0.04, 0.09, 0.44], [0.23, 0.26, 0.07], [0.58, 0.06, 0.1]]}, {"site": "P6", "mean": -1.68, "tensor": [[-1.61, -0.07, -0.12], [0.05, -1.73, 0.17], [-0.15, 0.19, -1.7]]}]}, "ground_state": {"method": "r²SCAN", "program": "dft", "energy_above_hull_meV_per_atom": 0, "magnetic_order": "none"}, "notes_on_the_results": {"notes": ["The field's first k-mesh was too coarse, so HSE06's response is from a finer one.", "Where the gap without exact exchange is narrow or closed, as it is here, HSE06's electronic permittivity can be far off."]}, "run_times": {"this_property": ["HSE06 single point (28 atoms, 12 k-points): 32 s on 16 vCPUs (AMD EPYC).", "HSE06 DFPT permittivity and Born charges with their ground state (28 atoms, 12 k-points): 17 min on 32 vCPUs (AMD EPYC).", "r²SCAN DFPT permittivity and Born charges with their ground state (28 atoms, 12 k-points): 2.2 min on 16 vCPUs (AMD EPYC).", "r²SCAN DFPT permittivity and Born charges with their ground state (28 atoms, 40 k-points, 168-point k-mesh for the density and further k-points of its own for the field's response): 5.0 min on 16 vCPUs (Intel Xeon).", "HSE06 DFPT permittivity and Born charges with their ground state (28 atoms, 50 k-points, further k-points of its own for the field's response): 5.0 min on 32 vCPUs (AMD EPYC).", "Together these used 14 vCPU-hours."]}}